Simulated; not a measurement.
{"formula": "K2PdSe10", "space_group": "Pbam", "property": "each d shell's own U and V, and the gap and moments with them", "method": {"name": "linear response for U and V in r²SCAN, starting from the crystal as relaxed in r²SCAN+rVV10", "program": "dft", "settings": {"element": "Pd"}, "run_in": "r²SCAN+U+V", "as_run": ["The DFT code calculated U and V by linear response in r²SCAN, without spin and with no atom moved, and repeated that until they were self-consistent."], "by_quantity": ["band gap: r²SCAN with its own U and V"], "in_general": "U, the repulsion within a d shell, and V, that with the ligands' p shells, come from their occupations' response to shifted levels, self-consistently in r²SCAN, on the ground state's structure and magnetic order. A U belongs to its functional and orbitals, here the 2+ ions'. Gaps missed measured ones by 0.4 eV on average in chlorides, bromides and chalcogenides, and 1 in oxides. MnF₂'s is over 3 eV too narrow. The DFT code calculates the states, their responses and each U and V. Our own scripts take means, gaps and orbitals' shares from its outputs, and the middle of any V that it gives only as a range.", "caveats": ["U and V are calculated, but the orbitals on which they act were chosen here partly for giving gaps nearer to some measured ones, perhaps including this crystal's."]}, "notes": ["The DFT code calculated U and V by linear response in r²SCAN, without spin and with no atom moved, and repeated that until they were self-consistent."], "structure": {"cell": {"a": 8.32, "b": 16.477, "c": 10.994}, "sites": [["K", "4g", 0.2234, 0.1222, 0], ["K", "4h", 0.2428, 0.387, 0.5], ["Pd", "4e", 0, 0, 0.2513], ["Se", "4g", 0.1443, 0.409, 0], ["Se", "4h", 0.1758, 0.1779, 0.5], ["Se", "8i", 0.0337, 0.8535, 0.2315], ["Se", "8i", 0.1539, 0.6516, 0.3318], ["Se", "8i", 0.2011, 0.3238, 0.1673], ["Se", "8i", 0.2085, 0.5167, 0.2701]], "relaxed_in": "r²SCAN+rVV10", "starting_structure": "a measured one from the Crystallography Open Database"}, "values": {"mean_U_by_linear_response_in_r²SCAN_in_eV": 7.35, "mean_V_to_the_ligands_by_linear_response_in_r²SCAN_in_eV": 0.57, "band_gap_by_r²SCAN+U+V_in_eV": 1.16, "band_gap_by_r²SCAN+U_with_its_own_U_and_no_V_in_eV": 1.15, "largest_moment_of_an_atom_by_r²SCAN+U+V_in_μB": 0}, "notes_on_the_results": {"notes": ["U: Pd 7.35 eV. V: Pd–Se 0.55 to 0.59 eV at 2.44 Å.", "Raising the d levels of one Pd atom drives electrons out of its shell at 0.181 per eV with the potential held, and at 0.0796 once the other electrons have responded. U is roughly the difference of those two rates' reciprocals.", "Occupations of the natural d orbitals, out of 1: Pd, 9.06 electrons, 0.98 × 2, 0.96 × 2, 0.65 of each spin.", "Band gap: U and V give 1.16 eV, the same U alone gives 1.15 eV, and plain r²SCAN gives 1.00 eV.", "Within 0.3 eV of the k-mesh's band edges, the valence band is 95% Se p, and the conduction band 84% Se p. Here d is counted on the 2+ ions' orbitals."]}, "run_times": {"this_calculation": ["r²SCAN+U+V self-consistent Hubbard parameters by DFPT with ground states and bands (52 atoms, 2 k-points, 2-point q-mesh): 44 min on 60 vCPUs (Intel Xeon)."]}}